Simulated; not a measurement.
{"material": "amorphous Zr₀.₈Al₀.₂O₁.₃₈N₀.₃₅ on Ge", "family": "amorphous insulators on silicon, germanium and other cubic channels", "design": {"channel": "Ge", "host": "Zr", "guest": "Al", "share": 0.2, "nitrogen": 0.2}, "what": "one cell of amorphous Zr₀.₈Al₀.₂O₁.₃₈N₀.₃₅", "formula": "Al8Zr32N14O55", "method": "Quenched from the melt with the learned potential PET-MAD, which also gave the vibrations, and relaxed with its cell in r²SCAN (our DFT code). The gap with vibrations is from one snapshot, so its difference from the gap at rest is noisy. A gap is at Γ. It passes over one filled level for every 20 anions, and up to as many empty ones that are spread over fewer than ten atoms. The optical permittivity is from r²SCAN in VASP.", "check_against_measurements": {"summary": "This method failed its check, against internal photoemission from one group on 12 channels and photoemission from seven groups on silicon. Between channels, a change in the insulator's conduction edge over the channel's valence edge was 0.68 eV off (root mean square), where 0.5 was allowed and predicting no change gives 0.70. A change of insulator was 0.69 eV off for electrons, against 0.64, and 0.87 for holes, against 0.92. Without silica, both were about twice as far off as predicting no change. Against internal photoemission, the conduction edges of insulators other than silica lay 0.5 eV too low on silicon, on average, and 0.5 eV too high on germanium. Barriers for holes were 0.7 eV too high on average, and Al₂O₃'s and HfO₂'s on silicon 0.9 to 2.3 eV too high. Nine of the alloy channels weren't compared, SiGe among them. The channel's gap, which the barrier for electrons subtracts, is unchecked, as are the density, the permittivity and the bonds.", "properties": {}}, "caveats": ["By our own rule, a cell is partly crystallised if its cations' strongest Bragg peak is over half a perfect crystal's. Glassy ones have 0.15 to 0.4 of it, and some lie between.", "The hybrid's gaps of these glasses can miss those of real films by about 2 eV either way. Silica's is 9.9 eV against a measured 8.9 (Afanas'ev and Stesmans, 2000)."], "quench_ps": 13.8, "partly_crystallised": false, "density_g_cm3": 4.667, "optical_permittivity_zz": 4.641, "gap_ev": {"r2scan": 3.246, "hse06": 4.081, "dielectric_dependent_pbe0": 4.555, "dielectric_dependent_pbe0_with_vibrations": 4.326}, "cations": {"Al": {"anions_around": 4.125, "median_bond_angstrom": 1.812}, "Zr": {"anions_around": 6.344, "median_bond_angstrom": 2.145}}, "largest_force_left_ev_angstrom": 0.016, "structure_from_learned_potential": {"lattice_angstrom": [[11.423, 0.0, 0.0], [0.0, 11.423, 0.0], [0.0, 0.0, 11.423]], "sites_fractional": [["Zr", 0.8188, 0.8659, 0.0387], ["Al", 0.6419, 0.5273, 0.3129], ["Zr", 0.6504, 0.6567, 0.8721], ["O", 0.2813, 0.8423, 0.6533], ["Zr", 0.5928, 0.3925, 0.7832], ["O", 0.3545, 0.7704, 0.8584], ["Zr", 0.7927, 0.8793, 0.3371], ["O", 0.1042, 0.7205, 0.8186], ["O", 0.2849, 0.6042, 0.6797], ["N", 0.0737, 0.2913, 0.3221], ["O", 0.4208, 0.3485, 0.7208], ["Zr", 0.483, 0.9128, 0.8874], ["O", 0.7373, 0.9508, 0.9149], ["N", 0.7036, 0.9259, 0.4924], ["O", 0.5421, 0.0431, 0.7776], ["O", 0.6143, 0.8574, 0.2872], ["Zr", 0.6884, 0.1174, 0.856], ["O", 0.6208, 0.7288, 0.5689], ["Al", 0.041, 0.8299, 0.3619], ["Zr", 0.0938, 0.1916, 0.6419], ["Al", 0.0155, 0.9431, 0.5974], ["Zr", 0.2244, 0.3236, 0.4121], ["N", 0.633, 0.413, 0.6005], ["O", 0.7701, 0.1837, 0.0085], ["O", 0.9828, 0.0823, 0.5296], ["N", 0.5507, 0.5722, 0.7442], ["O", 0.8793, 0.4057, 0.06], ["Zr", 0.155, 0.5921, 0.2093], ["Zr", 0.2028, 0.8857, 0.8222], ["O", 0.8744, 0.5331, 0.6045], ["N", 0.1459, 0.3518, 0.5751], ["Zr", 0.6933, 0.3567, 0.0487], ["N", 0.5849, 0.803, 0.793], ["O", 0.2603, 0.6452, 0.0666], ["Zr", 0.9359, 0.3546, 0.8747], ["O", 0.535, 0.6377, 0.3243], ["Zr", 0.4106, 0.1714, 0.7843], ["O", 0.9685, 0.2484, 0.7458], ["Zr", 0.7409, 0.8538, 0.6655], ["O", 0.9701, 0.5265, 0.8493], ["Zr", 0.1076, 0.9336, 0.1334], ["Zr", 0.2612, 0.4296, 0.6901], ["O", 0.746, 0.9867, 0.1653], ["O", 0.594, 0.1824, 0.4483], ["O", 0.1157, 0.0012, 0.7031], ["N", 0.9566, 0.9552, 0.3086], ["Zr", 0.9385, 0.5735, 0.4433], ["Zr", 0.9586, 0.6636, 0.7174], ["O", 0.371, 0.228, 0.3623], ["O", 0.7601, 0.3341, 0.8518], ["O", 0.6278, 0.4879, 0.9465], ["O", 0.2256, 0.2173, 0.7664], ["Zr", 0.4518, 0.7136, 0.6873], ["O", 0.7569, 0.5587, 0.4138], ["O", 0.5422, 0.4116, 0.3611], ["O", 0.3361, 0.0061, 0.8189], ["O", 0.5509, 0.0561, 0.9954], ["O", 0.5288, 0.3183, 0.1157], ["O", 0.599, 0.2202, 0.6913], ["N", 0.4526, 0.1072, 0.1892], ["O", 0.7434, 0.0336, 0.6991], ["O", 0.7104, 0.4987, 0.1779], ["Zr", 0.5063, 0.3141, 0.5419], ["O", 0.1966, 0.1286, 0.4743], ["O", 0.063, 0.2625, 0.9809], ["Zr", 0.6017, 0.0633, 0.5871], ["Zr", 0.547, 0.9557, 0.1558], ["Zr", 0.0216, 0.3282, 0.1541], ["N", 0.3993, 0.6963, 0.5051], ["O", 0.4861, 0.9187, 0.5925], ["O", 0.9192, 0.742, 0.4082], ["O", 0.1157, 0.7852, 0.2334], ["O", 0.0604, 0.6285, 0.5716], ["O", 0.774, 0.6688, 0.7446], ["Al", 0.4667, 0.1915, 0.041], ["Zr", 0.2189, 0.7113, 0.5469], ["Zr", 0.8613, 0.5989, 0.1284], ["Zr", 0.6989, 0.5709, 0.5958], ["O", 0.2698, 0.4627, 0.2908], ["N", 0.2182, 0.891, 0.0068], ["O", 0.9713, 0.9314, 0.0243], ["O", 0.7147, 0.2358, 0.2211], ["N", 0.9185, 0.8324, 0.6605], ["N", 0.3827, 0.9528, 0.3878], ["O", 0.1348, 0.4502, 0.0981], ["O", 0.9512, 0.1571, 0.1839], ["O", 0.334, 0.216, 0.9643], ["Zr", 0.391, 0.5564, 0.3881], ["Al", 0.2038, 0.2817, 0.9126], ["Al", 0.8047, 0.1325, 0.1501], ["Zr", 0.546, 0.2442, 0.281], ["N", 0.4764, 0.8298, 0.0569], ["O", 0.1878, 0.0581, 0.2438], ["O", 0.4094, 0.1386, 0.6014], ["O", 0.9798, 0.5318, 0.2703], ["N", 0.1965, 0.4339, 0.8597], ["O", 0.2082, 0.6445, 0.3808], ["Zr", 0.316, 0.9923, 0.5459], ["Al", 0.3351, 0.0825, 0.2993], ["O", 0.3635, 0.4291, 0.5114], ["O", 0.0212, 0.638, 0.0694], ["Al", 0.33, 0.7741, 0.0201], ["Zr", 0.0446, 0.1125, 0.3557], ["Zr", 0.5226, 0.8242, 0.4365], ["Zr", 0.1337, 0.5786, 0.9363], ["O", 0.7934, 0.6931, 0.9846], ["O", 0.5494, 0.249, 0.9035], ["O", 0.8183, 0.7554, 0.1977], ["O", 0.1171, 0.8694, 0.4924]]}, "structure_after_r2scan": {"lattice_angstrom": [[11.36, 0.028, -0.071], [0.028, 11.474, 0.188], [-0.071, 0.188, 11.498]], "sites_fractional": [["Zr", 0.8138, 0.8628, 0.0451], ["Al", 0.6414, 0.5193, 0.3107], ["Zr", 0.6598, 0.6507, 0.8694], ["O", 0.2823, 0.8393, 0.6514], ["Zr", 0.5943, 0.3905, 0.7819], ["O", 0.3566, 0.7717, 0.8616], ["Zr", 0.7874, 0.8784, 0.3407], ["O", 0.1081, 0.7166, 0.8183], ["O", 0.2883, 0.6036, 0.6729], ["N", 0.0758, 0.2885, 0.317], ["O", 0.4228, 0.3473, 0.7185], ["Zr", 0.4914, 0.9091, 0.8879], ["O", 0.713, 0.9437, 0.9295], ["N", 0.7032, 0.932, 0.4957], ["O", 0.5418, 0.0461, 0.78], ["O", 0.6054, 0.8598, 0.2943], ["Zr", 0.6858, 0.1184, 0.8604], ["O", 0.6237, 0.7322, 0.5708], ["Al", 0.0356, 0.8338, 0.3584], ["Zr", 0.0891, 0.1956, 0.6388], ["Al", 0.0179, 0.9452, 0.5915], ["Zr", 0.2248, 0.3238, 0.4097], ["N", 0.6325, 0.4167, 0.6005], ["O", 0.7673, 0.1797, 0.0125], ["O", 0.9814, 0.0868, 0.5288], ["N", 0.5561, 0.5705, 0.742], ["O", 0.8815, 0.4025, 0.0607], ["Zr", 0.1518, 0.5964, 0.2084], ["Zr", 0.2039, 0.8821, 0.8183], ["O", 0.877, 0.5347, 0.6053], ["N", 0.1451, 0.3539, 0.5701], ["Zr", 0.6954, 0.3537, 0.051], ["N", 0.5877, 0.7971, 0.7938], ["O", 0.2583, 0.6469, 0.0676], ["Zr", 0.9353, 0.3544, 0.8728], ["O", 0.5294, 0.624, 0.3065], ["Zr", 0.4086, 0.1709, 0.7882], ["O", 0.9689, 0.2536, 0.7443], ["Zr", 0.7453, 0.8524, 0.6646], ["O", 0.9724, 0.5245, 0.849], ["Zr", 0.1057, 0.9387, 0.1263], ["Zr", 0.2619, 0.4303, 0.6854], ["O", 0.7438, 0.9829, 0.1697], ["O", 0.5935, 0.1803, 0.453], ["O", 0.1245, 0.0015, 0.6921], ["N", 0.9468, 0.96, 0.3133], ["Zr", 0.9372, 0.5752, 0.4442], ["Zr", 0.9665, 0.6621, 0.7133], ["O", 0.3687, 0.2271, 0.3566], ["O", 0.7609, 0.332, 0.8544], ["O", 0.6311, 0.4841, 0.9459], ["O", 0.2237, 0.2199, 0.7642], ["Zr", 0.4543, 0.7105, 0.6879], ["O", 0.7537, 0.5586, 0.4133], ["O", 0.5468, 0.4019, 0.3622], ["O", 0.3372, 0.0029, 0.815], ["O", 0.5439, 0.0603, 0.9951], ["O", 0.5306, 0.3132, 0.1153], ["O", 0.6121, 0.2215, 0.6928], ["N", 0.4517, 0.1035, 0.1923], ["O", 0.7448, 0.0252, 0.7105], ["O", 0.7142, 0.4898, 0.1805], ["Zr", 0.5093, 0.3153, 0.5409], ["O", 0.1961, 0.1328, 0.4771], ["O", 0.0661, 0.2618, 0.978], ["Zr", 0.6049, 0.0659, 0.5951], ["Zr", 0.5479, 0.9571, 0.1534], ["Zr", 0.0261, 0.3229, 0.1477], ["N", 0.4068, 0.6981, 0.5034], ["O", 0.4868, 0.9237, 0.6003], ["O", 0.9161, 0.7438, 0.4077], ["O", 0.1047, 0.7906, 0.2289], ["O", 0.066, 0.6305, 0.5658], ["O", 0.7818, 0.6676, 0.7433], ["Al", 0.4649, 0.1912, 0.0427], ["Zr", 0.224, 0.7171, 0.5384], ["Zr", 0.8604, 0.5974, 0.1335], ["Zr", 0.7003, 0.5731, 0.5943], ["O", 0.2637, 0.4669, 0.2925], ["N", 0.21, 0.8884, 0.0013], ["O", 0.961, 0.9408, 0.027], ["O", 0.7161, 0.2254, 0.2255], ["N", 0.9246, 0.8325, 0.6589], ["N", 0.3751, 0.9579, 0.4013], ["O", 0.1344, 0.4525, 0.0962], ["O", 0.954, 0.1549, 0.1808], ["O", 0.3321, 0.2133, 0.9629], ["Zr", 0.3896, 0.5618, 0.3845], ["Al", 0.204, 0.2829, 0.9074], ["Al", 0.8061, 0.1261, 0.1534], ["Zr", 0.5479, 0.2392, 0.2835], ["N", 0.4711, 0.8355, 0.0594], ["O", 0.186, 0.0547, 0.2453], ["O", 0.4124, 0.145, 0.6055], ["O", 0.9815, 0.539, 0.2755], ["N", 0.203, 0.4359, 0.8563], ["O", 0.218, 0.6559, 0.372], ["Zr", 0.3136, 0.0005, 0.5576], ["Al", 0.3333, 0.082, 0.3011], ["O", 0.3643, 0.4287, 0.5074], ["O", 0.0183, 0.6365, 0.0687], ["Al", 0.3278, 0.7756, 0.0203], ["Zr", 0.0441, 0.1115, 0.3541], ["Zr", 0.5168, 0.839, 0.445], ["Zr", 0.1358, 0.5731, 0.9393], ["O", 0.7917, 0.6922, 0.9892], ["O", 0.5471, 0.2492, 0.9019], ["O", 0.8138, 0.7528, 0.1999], ["O", 0.1148, 0.8722, 0.4863]]}, "run_times": ["r²SCAN and HSE06 on the channel's crystal in our DFT code (8 atoms): 44 s on 16 vCPUs (Intel Xeon).", "melt, quench and vibrations of the glass with PET-MAD, 6 runs (109 atoms): 1,829 to 2,073 s each on 4 vCPUs (AMD EPYC).", "r²SCAN relaxation of the glass in our DFT code, 6 runs (109 atoms): 206 to 485 s each on 16 vCPUs (AMD EPYC, Intel Xeon).", "levels of the glass in our DFT code, once with HSE06 and twice with dielectric-dependent PBE0, 6 runs (109 atoms): 236 to 750 s each on 16 vCPUs (AMD EPYC, Intel Xeon).", "melt and quench of the insulator on the channel with PET-MAD, 10 runs (239 atoms): 1,208 to 2,000 s each on 16 vCPUs (AMD EPYC).", "r²SCAN relaxation of the stack in our DFT code, 10 runs (239 atoms): 218 to 669 s each on 16 vCPUs (AMD EPYC, Intel Xeon)."]}